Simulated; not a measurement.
{"material": "amorphous As₉S₈₅Se₆", "nominal_atomic_percent": {"As": 9.0, "S": 85.0, "Se": 6.0}, "how_its_cells_were_made": "A learned potential (a NEP) cooled 6 melts of about 100 atoms (starting temperature 1200 K) at 0.7 K/ps, under 0.3 GPa, and another, PET-MAD, annealed them. VASP, in r²SCAN+rVV10 without spin, then relaxed each glass's atoms and volume at 0 K. The melts were cooled under a load, which was chosen to bring six trial glasses near their measured densities. So fast a quench leaves more disorder than a real glass has, and the composition may really crystallise or unmix.", "cell": "Number 6 of 6. One cell's values scatter about the glass's.", "atoms_in_the_cell": {"As": 8, "S": 83, "Se": 6}, "structure": {"method": "A learned potential's quench, last relaxed in r²SCAN+rVV10 by our DFT code.", "cubic_cell_side_angstrom": 13.768, "positions_angstrom": {"As": [[10.06, 10.53, 12.58], [0.32, 12.92, 13.25], [5.07, 7.73, 3.55], [0.06, 10.3, 9.7], [1.13, 7.67, 3.98], [7.05, 8.64, 12.37], [7.07, 13.7, 1.58], [2.31, 7.41, 9.11]], "S": [[3.31, 0.53, 0.45], [0.81, 11.51, 6.51], [4.15, 8.89, 11.39], [9.7, 1.93, 3.81], [8.29, 0.78, 12.12], [4.76, 10.71, 5.49], [13.15, 11.7, 8.05], [8.55, 9.46, 0.08], [7.7, 3.53, 5.87], [10.25, 0.37, 11.65], [7.76, 9.19, 5.31], [0.59, 4.67, 2.49], [3.02, 2.53, 0.85], [5.8, 11.76, 9.45], [4.26, 9.75, 7.22], [5.59, 2.51, 10.94], [10.89, 1.43, 5.44], [3.15, 7.55, 12.57], [11.55, 8.82, 12.09], [6.55, 4.31, 1.89], [13.69, 3.03, 7.14], [2.33, 0.68, 4.73], [10.83, 4.61, 1.01], [5.3, 10.08, 12.62], [10.3, 7.22, 4.63], [8.67, 3.25, 9.45], [8.17, 4.94, 10.52], [5.76, 3.38, 5.18], [12.43, 0.65, 0.48], [5.54, 0.01, 5.3], [4.53, 3.73, 9.52], [7.76, 11.53, 10.34], [8.46, 7.24, 5.5], [9.57, 7.29, 2.6], [11.55, 6.71, 7.99], [3.6, 0.13, 6.18], [13.37, 6.08, 10.61], [7.82, 9.51, 10.33], [13.14, 10.92, 0.2], [2.15, 11.58, 12.19], [2.37, 2.8, 4.76], [9.21, 4.47, 13.49], [10.98, 6.66, 1.33], [6.43, 10.82, 2.62], [7.96, 10.13, 7.1], [0.71, 3.0, 12.3], [7.44, 13.0, 13.16], [4.82, 7.77, 7.16], [1.75, 13.24, 1.26], [5.94, 7.39, 1.3], [1.13, 8.22, 12.62], [5.57, 13.65, 8.98], [9.95, 10.81, 7.21], [5.29, 5.55, 0.8], [13.46, 11.74, 4.84], [0.12, 6.05, 5.22], [11.53, 1.61, 12.74], [13.54, 1.09, 7.83], [7.75, 3.3, 0.56], [2.63, 3.41, 12.77], [12.35, 9.98, 4.63], [12.83, 4.97, 3.8], [5.29, 12.23, 1.62], [3.9, 6.04, 3.89], [10.1, 12.19, 5.77], [1.01, 6.6, 1.92], [4.93, 5.59, 10.16], [3.06, 6.7, 7.07], [8.11, 12.16, 2.83], [4.63, 0.79, 10.7], [5.63, 1.63, 4.09], [9.72, 0.32, 6.67], [1.24, 5.43, 9.57], [10.16, 7.76, 9.05], [1.91, 11.68, 10.2], [13.1, 8.85, 3.11], [10.61, 3.5, 8.86], [0.19, 6.4, 12.57], [8.96, 3.8, 4.26], [11.21, 11.16, 0.74], [3.15, 10.84, 4.23], [12.92, 1.19, 9.77], [0.64, 8.67, 8.24]], "Se": [[0.97, 1.12, 11.06], [3.72, 9.64, 2.43], [2.09, 3.31, 6.85], [10.3, 7.23, 11.25], [6.88, 6.18, 9.22], [10.59, 4.91, 7.14]]}}, "density": {"method": "The volume that VASP's r²SCAN+rVV10 gave after the learned potential's quench.", "known_error": "It was about 4% under the measured density in 32 chalcogenide glasses and films.", "g_per_cm3": 2.38}, "thermal_conductivity": {"method": "Calculated by the harmonic theory of Allen and Feldman, in r²SCAN+rVV10 without spin, by our plane-wave PAW DFT code. That relaxed the cell's atoms again at its volume, to 0.003 eV/Å, and found its force constants by perturbation theory, at 300 eV and Γ. They were interpolated to 4×4×4 wavevectors. The long-ranged forces of the Born charges are left out in this cell, where the filled and empty levels at that k-point, which may be a defect's, lie within 0.5 eV, and the levels there are smeared by 0.05 eV. A mode's diffusivity sums its couplings to the others by the heat flux, and we gave that sum's delta function a Gaussian's standard deviation of 0.61 meV, which is four spacings of the lower half of the modes. The modes have Bose–Einstein statistics, and the structure is frozen at every temperature. Anharmonicity, the long free paths of sound waves, any electrons' heat and a film's interfaces are left out.", "known_error": "It usually reads low, and it failed its check on changes. For about 35 chalcogenide glasses and films at room temperature, it gave a median of about 0.75 of the measured value, and 0.6 to 1.15 for eight in ten. Most bulk selenides read about 0.7, as did Ge₂Sb₂Te₅, the best-measured film, while one laboratory's films and two Te-rich glasses mostly read high. It followed the changes among bulk Ge–Ga–Se glasses, but among like tellurides it did worse than assuming none. Other temperatures are unchecked, and many such glasses soften or crystallise below 600 K.", "cautions": ["Some of these results are doubtful; see the notes after them."], "at_300_k_w_per_m_k": 0.154, "along_x_y_and_z_at_300_k_w_per_m_k": [0.163, 0.175, 0.125], "by_temperature_w_per_m_k": {"100 K": 0.139, "150 K": 0.148, "200 K": 0.151, "250 K": 0.153, "300 K": 0.154, "400 K": 0.156, "500 K": 0.156, "600 K": 0.156}, "notes_on_the_results": {"cautions": ["In this cell, some interpolated modes away from Γ are imaginary, and are left out."]}}, "run_times": ["r²SCAN+rVV10 relaxation, perturbation theory and Allen–Feldman sums in our DFT code (97 atoms): 449 s on 16 vCPUs (AMD EPYC)."]}